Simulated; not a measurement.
{"formula": "Sc3Al5O12", "space_group": "Ia-3d", "property": "refractive index and optical absorption", "method": {"name": "r²SCAN by independent particles, moved to HSE06's gap, without excitons, local fields, phonons or spin–orbit coupling", "program": "dft", "known_error": "In our tests on 54 crystals with direct gaps over 1.2 eV, it missed the refractive index measured below the gap by 3% on average, while Abbe numbers were about a quarter too high, and absorption near the edge was often only half the measured."}, "notes": ["The remaining notes are on the crystal's structure and ground state.", "The gap in r²SCAN is typically 20 to 30% too narrow, by our tests."], "structure": {"cell": {"a": 11.671}, "sites": [["Sc", "24c", 0.125, 0, 0.25], ["Al", "16a", 0, 0, 0], ["Al", "24d", 0.375, 0, 0.25], ["O", "96h", 0.0273, 0.0547, 0.6508]], "relaxed_in": "r²SCAN", "starting_structure": "a calculated one from the Alexandria database"}, "values": {"refractive_index_at_long_wavelengths": 1.85, "electronic_permittivity": 3.41, "refractive_index_at_589_nm": 1.87, "abbe_number": 50, "onset_of_direct_absorption_at_1_per_μm_eV": 6.19, "onset_above_band_gap_eV": 0.34, "onset_of_direct_absorption_at_10_per_μm_eV": 6.59, "direct_absorption_at_589_nm_per_μm": 0, "efficiency_of_an_ideal_solar_cell_0.5_μm_thick_by_direct_absorption_percent": 0.0}, "ground_state": {"method": "r²SCAN", "program": "dft", "energy_above_hull_meV_per_atom": 27, "magnetic_order": "none"}, "notes_on_the_results": {"notes": ["Every transition is moved up by 1.32 eV, which makes the least direct gap 5.87 eV, as in HSE06. The band gap in HSE06 is 5.84 eV, and without phonons nothing is absorbed between the two.", "The transition across r²SCAN's least direct gap, at Γ, is forbidden or nearly so: its Kane energy 2|p|²/m is under 0.01 eV. The first transition at that point whose mean Kane energy is 1 eV or more lies 1.35 eV higher.", "Direct absorption that is under 1 per μm, but can still matter in a thick piece, begins at the least direct gap of 5.87 eV.", "Up to 13 eV, the mean ε₂, smoothed, has peaks of 8.7 at 8.7 eV and 2.3 at 11.9 eV.", "The onsets share the error of HSE06's gap. In our tests on crystals other than halides to which it gave 4 to 6 eV, HSE06 missed 14 measured band gaps by 0.4 eV on average, nearly always too narrow, and 28 edges of absorption by as much, either way."]}, "run_times": {"this_property": ["HSE06 single point with band energies (80 atoms, 2×2×2 k-mesh, bands at 1 k-point): 38 s on 32 vCPUs (AMD EPYC).", "r²SCAN single point with independent-particle optics, 2 runs (80 atoms, 3×3×3 k-mesh): 26 s (1 k-point for the optics, 190 empty bands) and 8.0 min (252 empty bands) on 16 vCPUs (AMD EPYC).", "Together these used 2.6 vCPU-hours."]}}